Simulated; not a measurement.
{"formula": "Ti2Pd2Cu3", "space_group": "C2/m", "property": "optical response and colour of a metal", "method": {"name": "r²SCAN", "program": "dft", "known_error": "In our tests on 21 metals, its reflectance near 633 nm missed the measured one by 4 percentage points in the median, but by 19 to 28 in copper, TiN and AuAl₂, and in an earlier test by 38 in VN."}, "notes": ["The spectrum is that of independent particles, without local fields or spin–orbit coupling. The free electrons' damping isn't calculated, but taken as 0.1 eV. The transitions between bands are smeared by 0.1 eV, and their lifetimes, which would smooth peaks and dips, are left out.", "A reflectance is a flat surface's at normal incidence, and the colour is that of its mirror reflection in daylight. They and ε are means over polarisations. The film is free-standing and has that mean ε, and the sunlight is AM1.5G. The sphere is far smaller than the wavelength, and a value for a range is a mean over photon energy. The dip is the lowest clear local minimum from 390 to 750 nm, and its place is only rough.", "r²SCAN puts the filled d bands of Cu too high, so any transitions from them begin too low, in a true metal by some tenths of an eV.", "The lowest plasmon is taken as the first energy at which ε₁ rises through zero with an ε₂ under 2, or under 5 if that zero is sharp. The strongest peak of energy loss can lie far higher. Over 8 eV ε₁ often grazes zero, so the plasmon can be many eV wide, and another zero could have counted. Its energy hasn't been tested against measurement."], "structure": {"cell": {"a": 8.658, "b": 3.513, "c": 6.376, "beta": 96.46}, "sites": [["Ti", "4i", 0.4176, 0, 0.2803], ["Pd", "4i", 0.1366, 0, 0.4109], ["Cu", "2a", 0, 0, 0], ["Cu", "4i", 0.2948, 0, 0.8782]], "relaxed_in": "r²SCAN", "starting_structure": "a calculated one from the Alexandria database"}, "values": {"unscreened_plasma_energy_of_free_electrons_eV": 3.3, "least_unscreened_plasma_energy_over_polarisations_eV": 2.03, "polarisation_of_plasmon_and_onset": "in the direction in which the crystal conducts best", "lowest_plasmon_eV": 11.93, "interband_onset_eV": null, "reflectance_percent": {"450 nm": 51, "550 nm": 50, "633 nm": 51, "650 nm": 51}, "permittivity_at_633_nm": {"ε1": 7.2, "ε2": 22}, "dip_in_reflectance": {"wavelength_nm": 580, "reflectance_percent": 50}, "interband_ε2": {"0.5 eV": 40, "0.75 eV": 30, "1 eV": 26, "1.25 eV": 25, "1.5 eV": 24, "2 eV": 21, "3 eV": 20, "5 eV": 8.1}, "colour_CIELAB": {"L*": 76, "a*": 1, "b*": -1, "C*": 1}, "sunlight_absorbed_by_an_opaque_piece_percent": 47, "daylight_through_a_10_nm_film_percent": 21, "width_of_hyperbolic_range_eV": 0.0, "absorption_of_a_small_sphere_in_water_um2_per_um3": {"400 to 700 nm": 10, "700 to 1350 nm": 4.6}, "mean_interband_ε2_from_800_to_2500_nm": 28}, "ground_state": {"method": "r²SCAN", "program": "dft", "energy_above_hull_meV_per_atom": 60, "magnetic_order": "none"}, "notes_on_the_results": {"notes": ["The free electrons' plasma energy is 3.30 eV (4.1 along b, 3.4 nearly perpendicular to the ab plane and 2.0 at 3° from a). The plasmon is given for light polarised in the direction in which the crystal conducts best. That polarisation's ε₁ first rises through zero at 0.85 eV, but with an ε₂ of 29 that is too damped to count as a plasmon. The lowest zero that is sharp, or has little loss, is the plasmon at 11.93 eV.", "For light polarised in the direction in which the crystal conducts best, the ε₂ of the transitions between bands is already over 1 at 0.3 eV, the lowest energy that is looked at, so no onset is given. A clear window, in which it stays under 1 just above the plasmon, is looked for only where the plasmon lies under 5 eV.", "At 633 nm, depending on the polarisation, the reflectance runs from 50 to 53%, a contrast of 3 points.", "The absorption of a small sphere of it in water has no strong, clear peak between 0.5 and 5 eV, but rises to 61 μm² per μm³ by 5 eV. The sphere's plasmon needs ε₁ near −3.5 and a small ε₂.", "From 0.3 eV, the lowest energy that is looked at, to 0.84 eV, ε₁ is negative for one polarisation and positive for another, and that is the widest of several such stretches. But to count as hyperbolic it has to be larger in size than ε₂ in both, and no such range is 0.05 eV wide. Within that stretch it comes nearest at 0.35 eV, where ε is −91 + 79i along b and 26 + 63i along a."]}, "run_times": {"this_property": ["r²SCAN single point with independent-particle optics (7 atoms, 750 k-points, 111 bands, k·p interpolation between the k-points): 2.1 min on 4 vCPUs (AMD EPYC)."]}}